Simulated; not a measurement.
{"formula": "CeCrZrO6", "space_group": "P4_2nm", "property": "magnetic ground state among collinear orders", "method": {"name": "r²SCAN+U (U = 1 eV on Ce and 1 eV on Cr)", "program": "dft", "known_error": "On oxides and halides with a U in our tests, it told rightly whether a magnet has a net moment or is an antiferromagnet in 158 of 184, missed measured ordered moments by 0.3 μB on average, and gave an order to 10 of 11 that really have none."}, "notes": ["The moments are spins alone, and a site's is that within a sphere whose radius is about 0.4 of its atom's shortest bond.", "A label such as O3 counts that element's sites, in the structure's order."], "caution": "Some of these results are doubtful; see the notes after them.", "structure": {"cell": {"a": 4.8, "c": 9.802}, "sites": [["Ce", "2a", 0, 0, 0], ["Cr", "2a", 0, 0, 0.3284], ["Zr", "2a", 0, 0, 0.6616], ["O", "4c", 0.1794, 0.1794, 0.4862], ["O", "4c", 0.1962, 0.1962, 0.1839], ["O", "4c", 0.2203, 0.2203, 0.8183]], "relaxed_in": "r²SCAN+U (U = 1 eV on Ce and 1 eV on Cr)", "starting_structure": "a calculated one from the Alexandria database"}, "values": {"magnetic_order": "ferromagnetic", "kind_of_order_is_decided_in_this_method": true, "net_moment_μB_per_formula_unit": 2.0, "magnetisation_T": 0.21, "site_moments_μB": {"Ce": 0.05, "Cr": 1.77, "O3": -0.08}, "list_of_orders": [{"order": "parallel spins", "energy_meV_per_magnetic_atom": 0}, {"order": "spins opposed in none of the Cr–Cr pairs at 4.80 Å, half at 5.96 Å and none at 6.79 Å", "energy_meV_per_magnetic_atom": 1.3}, {"order": "spins opposed in none of the Cr–Cr pairs at 4.80 Å, all at 5.96 Å and none at 6.79 Å", "energy_meV_per_magnetic_atom": 2.6}, {"order": "spins opposed in half of the Cr–Cr pairs at 4.80 Å, half at 5.96 Å and half at 6.79 Å", "energy_meV_per_magnetic_atom": 3.5}, {"order": "spins opposed in all of the Cr–Cr pairs at 4.80 Å, half at 5.96 Å and none at 6.79 Å", "energy_meV_per_magnetic_atom": 4.9}]}, "ground_state": {"method": "r²SCAN+U", "program": "dft", "energy_above_hull_meV_per_atom": 199}, "notes_on_the_results": {"notes": ["By their coarse meshes of k-points, the list's energies can be several meV off.", "This is the lowest state found from nine collinear starts. The list's distances and energies, per Cr, are from rougher runs with fewer k-points, on the structure relaxed from parallel spins. With the full k-points, and relaxed only where that promised a gain, the best other state of short period (spins opposed in none of the pairs at 4.80 Å, all at 5.96 Å and none at 6.79 Å) lies 2.6 meV per Cr higher. An order that turns over less often, as with two layers up and two down, or unevenly, as with one spin in four, lies closer to parallel spins, at +1.3 meV per Cr with the full k-points, but isn't counted as the best other state. The list leaves out further states, from +3.7 up.", "The electrons with a U may settle in several states, and this is the lowest that a search found in this cell.", "In our tests on oxides of tetravalent or pentavalent Cr, so narrow a gap in r²SCAN with a U was typically a quarter of HSE06's. So it may be several times too narrow, though the only one that we could set against measurement was too wide."]}}